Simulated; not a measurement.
{"material": "amorphous Ti₄₇Zn₃₄Nb₁₉ oxide", "nominal_atomic_percent": {"Nb": 6.9, "O": 63.7, "Ti": 17.06, "Zn": 12.34}, "how_its_cells_were_made": "The learned potential PET-MAD-S 1.6 cooled 6 melts of about 97 atoms (starting temperature 2800 to 3900 K) at 62 to 86 K/ps, with its pressure corrected to DFT's, to 45% of their starting temperature, and then to 300 K in a few ps. VASP, in r²SCAN+rVV10 without spin, then relaxed each glass's atoms and volume at 0 K. Springs kept the hot anions from pairing. So fast a quench leaves more disorder than a real glass has, and the composition may really crystallise or unmix.", "cell": "Number 5 of 6. One cell's values scatter about the glass's.", "atoms_in_the_cell": {"Nb": 8, "O": 64, "Ti": 16, "Zn": 12}, "structure": {"method": "A learned potential's quench, last relaxed in r²SCAN+rVV10 by our DFT code.", "cubic_cell_side_angstrom": 10.546, "positions_angstrom": {"Nb": [[4.26, 9.25, 4.62], [5.15, 2.97, 5.33], [1.94, 1.28, 4.83], [6.43, 0.76, 9.98], [8.46, 3.04, 7.4], [5.83, 8.65, 1.19], [4.33, 5.12, 1.23], [8.8, 9.7, 8.7]], "O": [[5.15, 7.88, 10.11], [7.06, 3.25, 8.74], [6.26, 4.56, 1.46], [0.85, 4.36, 7.07], [9.77, 5.9, 4.84], [5.78, 1.21, 6.07], [7.97, 7.82, 8.69], [3.32, 4.68, 2.66], [9.4, 3.52, 5.67], [1.93, 7.0, 3.04], [8.76, 1.84, 2.86], [4.56, 4.76, 4.91], [6.74, 2.21, 0.67], [0.09, 0.27, 5.18], [3.1, 6.22, 0.29], [8.27, 5.25, 7.21], [8.39, 0.77, 9.55], [6.01, 9.07, 5.38], [7.78, 4.46, 3.44], [10.24, 6.84, 1.55], [8.54, 9.29, 6.76], [0.16, 5.71, 9.35], [7.34, 9.42, 0.26], [0.08, 4.19, 3.22], [0.07, 10.05, 7.98], [7.45, 7.96, 2.3], [8.3, 1.31, 6.81], [1.51, 8.54, 5.85], [2.96, 1.18, 1.64], [9.63, 8.56, 4.43], [5.26, 4.98, 9.67], [3.06, 5.02, 8.42], [8.8, 3.67, 1.04], [0.97, 0.81, 0.16], [1.89, 9.05, 0.76], [9.85, 2.87, 8.51], [4.06, 7.42, 4.73], [0.97, 3.47, 0.82], [5.17, 10.44, 0.6], [2.7, 10.14, 8.8], [2.52, 2.49, 9.04], [2.46, 10.04, 3.64], [5.11, 6.84, 2.0], [10.23, 9.81, 2.23], [3.85, 3.38, 0.37], [3.8, 1.57, 4.45], [0.69, 1.41, 3.02], [10.0, 8.87, 10.01], [10.39, 7.12, 7.32], [7.87, 10.5, 4.38], [8.17, 5.57, 9.99], [6.83, 3.64, 5.82], [5.1, 9.62, 2.89], [4.26, 3.08, 7.04], [5.88, 2.38, 3.35], [3.77, 10.02, 6.24], [5.02, 1.62, 9.04], [6.62, 10.13, 8.23], [2.42, 7.4, 8.52], [1.86, 5.75, 5.38], [1.67, 3.08, 4.78], [7.03, 6.54, 4.86], [1.97, 1.32, 6.68], [5.02, 6.97, 7.55]], "Ti": [[10.28, 2.91, 2.16], [1.17, 9.88, 9.68], [9.02, 6.38, 8.41], [2.99, 5.98, 4.06], [7.16, 4.15, 10.33], [0.46, 4.43, 5.2], [1.24, 5.95, 7.92], [1.59, 10.41, 2.0], [8.18, 5.06, 5.18], [9.56, 0.21, 3.66], [10.42, 9.06, 6.07], [7.33, 2.96, 2.42], [4.17, 3.51, 8.87], [7.11, 0.04, 6.13], [2.26, 2.34, 0.33], [3.99, 6.53, 9.04]], "Zn": [[1.6, 7.17, 1.12], [6.85, 6.11, 2.78], [0.01, 7.11, 3.5], [2.61, 8.89, 7.33], [6.11, 8.29, 8.36], [9.12, 8.47, 1.19], [5.39, 6.29, 5.84], [3.77, 0.93, 7.65], [9.94, 5.21, 0.57], [7.63, 8.4, 4.32], [1.03, 2.56, 7.8], [4.66, 1.06, 2.53]]}}, "density": {"method": "The volume that VASP's r²SCAN+rVV10 gave after the learned potential's quench.", "known_error": "It was 4% from the measured density (root mean square) in 45 oxide glasses and dense films.", "g_per_cm3": 4.7}, "thermal_conductivity": {"method": "Calculated by the harmonic theory of Allen and Feldman, in r²SCAN+rVV10 without spin, by our plane-wave PAW DFT code. That relaxed the cell's atoms again at its volume, to 0.003 eV/Å, and found its force constants by perturbation theory, at 500 eV and Γ. They were interpolated to 4×4×4 wavevectors, with the long-ranged forces of the Born charges. A mode's diffusivity sums its couplings to the others by the heat flux, and we gave that sum's delta function a Gaussian's standard deviation of 1.1 meV, which is four spacings of the lower half of the modes. The modes have Bose–Einstein statistics, and the structure is frozen at every temperature. Anharmonicity, the long free paths of sound waves, any electrons' heat and a film's interfaces are left out.", "known_error": "It usually reads low, and it failed its check on films. For about 55 bulk oxide glasses at room temperature, it gave a median 0.8 of the measured value, and 0.65 to 1.1 for eight in ten. About a quarter of those were measured as diffusivities, which we multiplied by our own heat capacities. For 19 oxide and nitride films the median was 0.8 too, but that range was 0.5 to 1.6, and it predicted the changes between one laboratory's films no better than assuming none. In–Zn and In–Ga–Zn oxides read 0.45 to 0.75, and no oxide of Hf or Zr could be checked. Other temperatures are nearly unchecked, and the cold values can be much lower still, as Si₃N₄'s was at 100 K.", "cautions": ["Some of these results are doubtful; see the notes after them."], "at_300_k_w_per_m_k": 1.03, "along_x_y_and_z_at_300_k_w_per_m_k": [1.03, 0.977, 1.07], "by_temperature_w_per_m_k": {"100 K": 0.502, "150 K": 0.702, "200 K": 0.847, "250 K": 0.951, "300 K": 1.03, "400 K": 1.12, "500 K": 1.17, "600 K": 1.21}, "notes_on_the_results": {"cautions": ["In this cell, some interpolated modes away from Γ are imaginary, and are left out."]}}, "dielectric_response": {"method": "Perturbation theory in r²SCAN+rVV10 by our DFT code, on a shifted 2×2×2 mesh, with the ions' part from the harmonic modes at Γ. One soft mode can dominate that part in a cell.", "known_error": "These weren't themselves checked against measurements. In 356 oxide cells both constants were a median 2% above those of a method in VASP, whose static constant erred by about 25% against measured oxides. That one was 1.6 to 1.8 times too high for five of nine films with much La or Zr, and only 0.4 to 0.6 of the four highest measured constants, those of Nb₂O₅, SrTa₂O₆, LaLuO₃ and a bismuth borate.", "electronic_dielectric_constant": 5.1, "static_dielectric_constant": 32.9, "mean_born_charges_e": {"Nb": 6.24, "O": -2.52, "Ti": 5.17, "Zn": 2.39}}, "run_times": ["r²SCAN+rVV10 relaxation, perturbation theory with a field and Allen–Feldman sums in our DFT code (100 atoms): 567 s on 16 vCPUs (AMD EPYC)."]}